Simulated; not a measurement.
{"material": "amorphous Si₅₇Ba₂₅Al₁₂B₆ oxynitride with 57% N", "nominal_atomic_percent": {"Al": 5.24, "B": 2.62, "Ba": 10.91, "N": 32.13, "O": 24.24, "Si": 24.87}, "how_its_cells_were_made": "The learned potential PET-MAD-S 1.6 cooled 6 melts of about 99 atoms (starting temperature 4000 to 4400 K) at 110 to 120 K/ps, with its pressure corrected to DFT's, to 45% of their starting temperature, and then to 300 K in a few ps. VASP, in r²SCAN+rVV10 without spin, then relaxed each glass's atoms and volume at 0 K. Springs kept the hot anions from pairing. So fast a quench leaves more disorder than a real glass has, and the composition may really crystallise or unmix.", "caution": "Some of these results are doubtful; see the notes after them.", "cell": "Number 6 of 6. One cell's values scatter about the glass's.", "atoms_in_the_cell": {"Al": 5, "B": 3, "Ba": 11, "N": 32, "O": 25, "Si": 25}, "structure": {"method": "A learned potential's quench, last relaxed in r²SCAN+rVV10 by our DFT code.", "cubic_cell_side_angstrom": 11.447, "positions_angstrom": {"Al": [[0.64, 1.98, 10.78], [6.17, 7.96, 4.96], [5.01, 9.73, 8.69], [10.76, 4.03, 4.55], [3.42, 7.3, 4.29]], "B": [[2.87, 11.2, 7.57], [10.27, 10.68, 1.46], [5.14, 7.26, 7.54]], "Ba": [[0.61, 7.37, 2.04], [6.14, 4.02, 0.28], [0.42, 2.33, 7.25], [3.72, 4.13, 8.34], [7.96, 7.97, 0.82], [6.58, 0.47, 10.9], [1.56, 7.27, 9.47], [6.47, 2.19, 7.54], [9.25, 0.71, 4.58], [2.04, 1.12, 2.74], [8.35, 5.09, 6.51]], "N": [[0.32, 9.01, 6.11], [10.41, 7.02, 10.75], [9.62, 0.24, 1.92], [8.89, 9.47, 7.21], [4.65, 7.9, 8.79], [8.95, 2.74, 2.6], [1.68, 6.71, 4.51], [1.25, 9.8, 10.27], [8.48, 4.98, 10.56], [4.1, 8.02, 0.1], [2.24, 0.88, 11.28], [1.18, 5.0, 0.66], [10.07, 4.98, 1.39], [8.14, 7.22, 8.77], [3.16, 4.46, 5.62], [11.31, 2.42, 0.96], [5.1, 6.32, 4.4], [6.22, 8.04, 6.75], [4.75, 6.02, 7.11], [3.5, 5.63, 10.42], [6.19, 6.35, 10.6], [3.11, 8.59, 5.66], [4.16, 10.7, 7.27], [3.5, 8.3, 2.77], [9.66, 9.54, 9.82], [4.13, 10.46, 10.24], [9.55, 7.3, 5.69], [6.92, 9.93, 8.74], [7.2, 4.92, 2.44], [8.62, 0.7, 8.88], [9.48, 5.23, 3.97], [3.75, 10.92, 4.19]], "O": [[9.91, 2.87, 5.59], [8.86, 1.83, 11.35], [9.72, 7.85, 2.88], [6.3, 9.68, 0.22], [0.43, 11.18, 4.24], [3.56, 5.78, 1.65], [4.35, 10.45, 1.6], [5.79, 7.07, 1.98], [10.88, 0.35, 10.55], [5.88, 3.9, 5.81], [10.91, 0.11, 6.64], [10.89, 9.74, 0.81], [10.76, 2.52, 9.56], [1.94, 2.93, 9.89], [5.79, 9.24, 3.83], [10.71, 7.69, 8.13], [4.61, 2.15, 10.05], [3.39, 3.34, 0.6], [2.08, 11.12, 6.33], [1.61, 6.57, 6.95], [0.41, 3.78, 3.16], [6.86, 4.5, 8.61], [0.43, 4.53, 5.82], [7.48, 7.07, 4.04], [2.28, 0.26, 8.66]], "Si": [[0.47, 10.7, 5.77], [2.82, 4.95, 0.38], [2.47, 10.98, 10.22], [4.76, 5.1, 5.7], [8.81, 4.42, 2.59], [4.2, 7.29, 1.61], [8.6, 10.46, 8.65], [1.58, 7.85, 5.86], [3.17, 2.25, 10.79], [0.12, 4.04, 1.55], [1.79, 5.4, 5.64], [4.38, 9.77, 3.13], [9.69, 7.79, 9.41], [9.26, 6.94, 4.11], [3.51, 10.23, 5.68], [7.45, 8.55, 7.77], [4.67, 6.93, 10.25], [9.66, 1.4, 9.96], [9.81, 5.55, 11.27], [6.36, 6.11, 3.18], [10.21, 8.41, 6.7], [4.69, 9.63, 0.18], [11.11, 10.14, 10.55], [9.71, 1.9, 1.4], [7.37, 5.77, 9.55]]}}, "density": {"method": "The volume that VASP's r²SCAN+rVV10 gave after the learned potential's quench.", "known_error": "It was 4% from the measured density (root mean square) in 45 oxide glasses and dense films.", "g_per_cm3": 3.57}, "thermal_conductivity": {"method": "Calculated by the harmonic theory of Allen and Feldman, in r²SCAN+rVV10 without spin, by our plane-wave PAW DFT code. That relaxed the cell's atoms again at its volume, to 0.003 eV/Å, and found its force constants by perturbation theory, at 500 eV and Γ. They were interpolated to 4×4×4 wavevectors, with the long-ranged forces of the Born charges. A mode's diffusivity sums its couplings to the others by the heat flux, and we gave that sum's delta function a Gaussian's standard deviation of 1.5 meV, which is four spacings of the lower half of the modes. The modes have Bose–Einstein statistics, and the structure is frozen at every temperature. Anharmonicity, the long free paths of sound waves, any electrons' heat and a film's interfaces are left out.", "known_error": "It usually reads low, and it failed its check on films. For about 55 bulk oxide glasses at room temperature, it gave a median 0.8 of the measured value, and 0.65 to 1.1 for eight in ten. About a quarter of those were measured as diffusivities, which we multiplied by our own heat capacities. For 19 oxide and nitride films the median was 0.8 too, but that range was 0.5 to 1.6, and it predicted the changes between one laboratory's films no better than assuming none. In–Zn and In–Ga–Zn oxides read 0.45 to 0.75, and no oxide of Hf or Zr could be checked. Other temperatures are nearly unchecked, and the cold values can be much lower still, as Si₃N₄'s was at 100 K.", "at_300_k_w_per_m_k": 0.624, "along_x_y_and_z_at_300_k_w_per_m_k": [0.654, 0.525, 0.694], "by_temperature_w_per_m_k": {"100 K": 0.28, "150 K": 0.404, "200 K": 0.499, "250 K": 0.571, "300 K": 0.624, "400 K": 0.697, "500 K": 0.741, "600 K": 0.769}}, "dielectric_response": {"method": "Perturbation theory in r²SCAN+rVV10 by our DFT code, on a shifted 2×2×2 mesh, with the ions' part from the harmonic modes at Γ. One soft mode can dominate that part in a cell.", "known_error": "These weren't themselves checked against measurements. In 356 oxide cells both constants were a median 2% above those of a method in VASP, whose static constant erred by about 25% against measured oxides. That one was 1.6 to 1.8 times too high for five of nine films with much La or Zr, and only 0.4 to 0.6 of the four highest measured constants, those of Nb₂O₅, SrTa₂O₆, LaLuO₃ and a bismuth borate.", "electronic_dielectric_constant": 3.34, "static_dielectric_constant": 10.1, "mean_born_charges_e": {"Al": 2.65, "B": 1.77, "Ba": 2.66, "N": -2.29, "O": -1.98, "Si": 3.0}}, "notes_on_the_results": {"caution": ["In this cell, as last relaxed in r²SCAN+rVV10 by our DFT code, boron has only two neighbours within 2 Å at 1 of 3 sites. The learned potential's fast quench often leaves such atoms, which a real glass needn't have. In r²SCAN+rVV10, cells with them typically have a harmonic mode at 1,800 to 2,100 cm⁻¹, which cells without them lack."]}, "run_times": ["r²SCAN+rVV10 relaxation, perturbation theory with a field and Allen–Feldman sums in our DFT code (101 atoms): 532 s on 16 vCPUs (AMD EPYC)."]}